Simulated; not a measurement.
{"formula": "Mg4Ta2O9", "space_group": "P-3c1", "property": "phonon spectrum", "method": {"name": "harmonic phonons by finite displacements in r²SCAN", "program": "The DFT code for the forces and phonopy 4.13 for the interpolation, with our own scripts for the force constants and sums", "known_error": "In our tests of r²SCAN on insulators without moments, the highest optical frequency at Γ, without any longitudinal shift, was typically 1.3% from the measured one (91 crystals) and the entropy at 298 K 1.2% (62), with nine in ten within about 6 and 4%, but one soft polar mode was 30% too low."}, "notes": ["The force constants are from frozen waves at 8 distinct wavevectors, on a superlattice that is at least 17 Å across.", "The LO–TO splitting is from Born charges and ε∞ found by perturbation theory with r²SCAN.", "The sums over the modes are given whether or not the crystal survives to each temperature, and leave out anharmonicity and thermal expansion.", "An instability between the calculated wavevectors could be missed, as could a weak one to a uniform strain.", "The Debye temperature is that of a Debye spectrum with the same mean frequency, and can lie far from the usual one, which rests on the sound waves.", "The dispersion's lines are in the reciprocal axes of the conventional cell, and run from Γ up to the wave that doubles the primitive cell. A point with * is interpolated, which is least sure for the lowest branches, and can make a real mode imaginary. At ζ = 0 the longitudinal modes have their shift for that direction.", "The values leave out spin–orbit coupling.", "The remaining notes are on the crystal's structure and ground state.", "In a wide-gap oxide of Ti, V, Nb, Ta, Mo or W, the gap in r²SCAN is typically 0 to 15% below the measured edge of absorption, by our tests."], "structure": {"cell": {"a": 5.156, "c": 14.03}, "sites": [["Mg", "4d", "1/3", "2/3", 0.0162], ["Mg", "4d", "1/3", "2/3", 0.3094], ["Ta", "4c", 0, 0, 0.1426], ["O", "6f", 0.2885, 0, 0.25], ["O", "12g", 0.0287, 0.3467, 0.9153]], "relaxed_in": "r²SCAN", "starting_structure": "a measured one from the Crystallography Open Database"}, "values": {"has_imaginary_modes": false, "highest_frequency_cm-1": 818, "optical_frequencies_at_gamma_cm-1": [77, 77, 82, 82, 118, 118, 120, 191, 196, 199, 216, 218, 218, 221, 238, 238, 252, 257, 257, 266, 266, 278, 294, 302, 302, 308, 308, 309, 309, 321, 321, 324, 327, 327, 330, 338, 338, 354, 362, 362, 362, 362, 363, 377, 380, 380, 384, 384, 393, 395, 401, 401, 414, 416, 416, 419, 419, 432, 432, 437, 458, 472, 482, 482, 484, 484, 514, 581, 581, 582, 582, 617, 623, 623, 626, 626, 637, 642, 674, 674, 675, 675, 700, 766, 812, 814, 818], "frequencies_at_zone_boundary_cm-1": {"A": [41, 41, 41, 41, 78, 78, 108, 108, 108, 108, 195, 195, 205, 205, 225, 225, 225, 225, 241, 241, 266, 266, 266, 266, 292, 292, 302, 302, 302, 302, 313, 313, 313, 313, 335, 335, 335, 335, 344, 344, 363, 363, 363, 363, 367, 367, 381, 381, 381, 381, 387, 387, 407, 407, 407, 407, 420, 420, 428, 428, 428, 428, 464, 464, 483, 483, 483, 483, 522, 522, 581, 581, 581, 581, 625, 625, 625, 625, 639, 639, 675, 675, 675, 675, 700, 700, 810, 810, 817, 817], "M": [95, 104, 106, 106, 107, 113, 116, 124, 132, 149, 181, 189, 198, 204, 211, 211, 213, 222, 224, 239, 243, 258, 262, 269, 272, 281, 286, 288, 292, 299, 301, 303, 306, 307, 311, 325, 328, 337, 338, 340, 343, 344, 356, 360, 368, 371, 378, 380, 383, 387, 393, 394, 398, 398, 411, 415, 421, 423, 432, 437, 439, 441, 456, 466, 467, 474, 497, 502, 523, 526, 537, 539, 582, 582, 591, 599, 607, 613, 654, 662, 666, 668, 711, 715, 769, 775, 778, 780, 808, 810], "L": [101, 101, 106, 106, 111, 111, 117, 117, 141, 141, 189, 189, 200, 200, 204, 204, 222, 222, 230, 230, 253, 253, 267, 267, 277, 277, 284, 284, 297, 297, 303, 303, 305, 305, 317, 317, 330, 330, 339, 339, 344, 344, 359, 359, 372, 372, 378, 378, 383, 383, 392, 392, 404, 404, 411, 411, 421, 421, 436, 436, 439, 439, 457, 457, 474, 474, 499, 499, 525, 525, 538, 538, 582, 582, 596, 596, 610, 610, 658, 658, 667, 667, 713, 713, 774, 774, 777, 777, 809, 809]}, "dispersion_cm-1": {"(ζ, 0, 0)": {"ζ = 0": [0, 0, 0, 77, 77, 82, 82, 118, 118, 120, 191, 196, 199, 216, 218, 219, 221, 237, 238, 252, 257, 257, 266, 266, 278, 294, 302, 306, 307, 307, 309, 321, 321, 324, 327, 327, 330, 331, 338, 338, 354, 362, 362, 362, 363, 363, 377, 380, 380, 384, 393, 395, 398, 401, 401, 414, 416, 419, 419, 429, 432, 437, 454, 458, 472, 482, 484, 484, 514, 543, 581, 581, 582, 582, 617, 623, 624, 626, 637, 642, 674, 674, 675, 675, 700, 766, 797, 812, 814, 818], "ζ = 1/4*": [62, 67, 85, 95, 102, 111, 113, 115, 117, 126, 191, 196, 197, 209, 210, 220, 223, 232, 234, 246, 257, 260, 264, 267, 279, 280, 291, 291, 295, 296, 299, 304, 312, 320, 323, 326, 327, 336, 337, 339, 349, 355, 361, 364, 366, 368, 370, 372, 385, 392, 393, 393, 401, 405, 406, 413, 418, 422, 426, 427, 447, 448, 451, 459, 465, 470, 489, 490, 542, 545, 559, 562, 576, 577, 591, 595, 618, 627, 636, 636, 674, 679, 695, 696, 744, 774, 791, 799, 811, 812], "ζ = 1/2": [95, 104, 106, 106, 107, 113, 116, 124, 132, 149, 181, 189, 198, 204, 211, 211, 213, 222, 224, 239, 243, 258, 262, 269, 272, 281, 286, 288, 292, 299, 301, 303, 306, 307, 311, 325, 328, 337, 338, 340, 343, 344, 356, 360, 368, 371, 378, 380, 383, 387, 393, 394, 398, 398, 411, 415, 421, 423, 432, 437, 439, 441, 456, 466, 467, 474, 497, 502, 523, 526, 537, 539, 582, 582, 591, 599, 607, 613, 654, 662, 666, 668, 711, 715, 769, 775, 778, 780, 808, 810]}, "(ζ, ζ, 0)": {"ζ = 0": [0, 0, 0, 77, 77, 82, 82, 118, 118, 120, 191, 196, 199, 216, 218, 219, 221, 237, 238, 252, 257, 257, 266, 266, 278, 294, 302, 306, 307, 307, 309, 321, 321, 324, 327, 327, 330, 331, 338, 338, 354, 362, 362, 362, 363, 363, 377, 380, 380, 384, 393, 395, 398, 401, 401, 414, 416, 419, 419, 429, 432, 437, 454, 458, 472, 482, 484, 484, 514, 543, 581, 581, 582, 582, 617, 623, 624, 626, 637, 642, 674, 674, 675, 675, 700, 766, 797, 812, 814, 818], "ζ = 1/3": [101, 101, 104, 105, 105, 113, 132, 132, 135, 135, 182, 185, 191, 191, 205, 206, 206, 211, 220, 230, 250, 250, 275, 275, 280, 282, 282, 291, 295, 295, 305, 305, 305, 308, 319, 319, 325, 325, 330, 330, 354, 354, 363, 369, 372, 372, 374, 374, 392, 392, 394, 397, 403, 403, 403, 412, 430, 430, 438, 445, 445, 454, 454, 454, 465, 465, 501, 507, 507, 510, 510, 532, 589, 589, 592, 592, 605, 618, 656, 656, 659, 659, 748, 748, 754, 754, 771, 783, 806, 811], "ζ = 1/2": [95, 104, 106, 106, 107, 113, 116, 124, 132, 149, 181, 189, 198, 204, 211, 211, 213, 222, 224, 239, 243, 258, 262, 269, 272, 281, 286, 288, 292, 299, 301, 303, 306, 307, 311, 325, 328, 337, 338, 340, 343, 344, 356, 360, 368, 371, 378, 380, 383, 387, 393, 394, 398, 398, 411, 415, 421, 423, 432, 437, 439, 441, 456, 466, 467, 474, 497, 502, 523, 526, 537, 539, 582, 582, 591, 599, 607, 613, 654, 662, 666, 668, 711, 715, 769, 775, 778, 780, 808, 810]}, "(0, 0, ζ)": {"ζ = 0": [0, 0, 0, 77, 77, 82, 82, 118, 118, 120, 191, 196, 199, 216, 218, 218, 221, 237, 237, 252, 257, 257, 266, 266, 278, 302, 302, 307, 307, 309, 309, 316, 321, 321, 324, 327, 327, 338, 338, 354, 362, 362, 362, 362, 363, 375, 377, 380, 380, 384, 384, 393, 401, 401, 414, 416, 416, 419, 419, 425, 432, 432, 458, 472, 482, 482, 484, 484, 514, 530, 581, 581, 582, 582, 623, 623, 626, 626, 637, 642, 674, 674, 675, 675, 699, 700, 809, 812, 814, 818], "ζ = 1/4*": [21, 21, 40, 61, 61, 96, 96, 108, 115, 115, 193, 196, 201, 211, 220, 220, 229, 233, 233, 249, 261, 261, 267, 267, 282, 301, 301, 305, 306, 306, 309, 309, 318, 318, 331, 331, 334, 337, 337, 351, 362, 362, 363, 363, 364, 371, 380, 380, 382, 383, 383, 391, 403, 403, 412, 412, 416, 423, 423, 424, 431, 431, 459, 469, 482, 482, 484, 484, 517, 528, 581, 581, 581, 581, 624, 624, 626, 626, 638, 641, 674, 674, 675, 675, 699, 700, 809, 811, 815, 818], "ζ = 1/2": [41, 41, 41, 41, 78, 78, 108, 108, 108, 108, 195, 195, 205, 205, 225, 225, 225, 225, 241, 241, 266, 266, 266, 266, 292, 292, 302, 302, 302, 302, 313, 313, 313, 313, 335, 335, 335, 335, 344, 344, 363, 363, 363, 363, 367, 367, 381, 381, 381, 381, 387, 387, 407, 407, 407, 407, 420, 420, 428, 428, 428, 428, 464, 464, 483, 483, 483, 483, 522, 522, 581, 581, 581, 581, 625, 625, 625, 625, 639, 639, 675, 675, 675, 675, 700, 700, 810, 810, 817, 817]}}, "density_of_states": {"bin_width_cm-1": 50, "percent_of_modes": [0, 3, 8, 4, 8, 11, 12, 13, 11, 6, 4, 5, 4, 3, 2, 4, 3]}, "mean_frequency_cm-1": 391, "mean_frequency_by_element_cm-1": {"Mg": 322, "Ta": 184, "O": 468}, "debye_temperature_of_the_mean_frequency_K": 750, "widest_gap_cm-1": 32, "branch_groups": [{"branches": 10, "range_cm-1": [0, 149], "kinetic_energy_percent": {"Ta": 79, "O": 12}}, {"branches": 80, "range_cm-1": [181, 818], "kinetic_energy_percent": {"O": 66, "Mg": 29}}], "zero_point_energy_meV_per_atom": 72.7, "vibrational_free_energy_meV_per_atom": {"50 K": 73, "100 K": 72, "200 K": 65, "298 K": 52, "600 K": -24, "1000 K": -180}, "vibrational_entropy_J_per_K_mol_atoms": {"50 K": 0.7, "100 K": 3.1, "200 K": 9.9, "298 K": 16.4, "600 K": 31.0, "1000 K": 43.1}, "isochoric_heat_capacity_J_per_K_mol_atoms": {"50 K": 1.7, "100 K": 5.9, "200 K": 14.0, "298 K": 18.4, "600 K": 22.9, "1000 K": 24.2}, "isochoric_specific_heat_at_298_K_J_per_g_K": 0.457, "mean_on_site_force_constant_N_per_m": {"Mg": 163, "Ta": 597, "O": 236}, "rms_displacement_along_one_axis_at_298_K_Å": {"Mg": 0.072, "Ta": 0.056, "O": 0.071}, "rms_displacement_along_one_axis_at_0_K_Å": {"Mg": 0.05, "Ta": 0.027, "O": 0.052}, "rms_displacement_by_axis_at_298_K_Å": {"Mg": {"c": 0.076, "perpendicular to c": 0.07}, "Ta": {"c": 0.051, "perpendicular to c": 0.058}, "O": {"c": 0.074, "perpendicular to c": 0.07}}}, "measured": ["Measured: highest zone-centre phonon 823 cm⁻¹ (powder, 84 K, Raman scattering)."], "ground_state": {"method": "r²SCAN", "program": "dft", "energy_above_hull_meV_per_atom": 0, "magnetic_order": "none"}, "notes_on_the_results": {"notes": ["The optical frequencies at Γ are without the shift of the longitudinal modes, which takes none above the highest.", "The zone's boundary is listed only where a wave doubles the cell. The softest mode there has 62% of its kinetic energy on Ta, 23% on O and 15% on Mg, and moves the atoms mostly perpendicular to c."]}, "run_times": {"this_property": ["r²SCAN single point (30 atoms, 72 k-points): 11 s on 4 vCPUs (AMD EPYC).", "r²SCAN single point, 140 runs: from 14 s (30 atoms, 72 k-points) to 4.1 min (180 atoms, 12 k-points) on 16 vCPUs (AMD EPYC), summing to 3.4 h.", "r²SCAN DFPT permittivity and Born charges with their ground state (30 atoms, 36 k-points, further k-points of its own for the field's response): 14 s on 16 vCPUs (AMD EPYC).", "phonopy, phonon spectrum and thermal properties from given force constants (30 atoms): 13 s on 4 vCPUs (AMD EPYC).", "phonopy, phonon density of states from given force constants (30 atoms): 6 s on 4 vCPUs (AMD EPYC).", "phonopy, phonon dispersion from given force constants (30 atoms): 3 s on 4 vCPUs (AMD EPYC).", "Together these used 54 vCPU-hours."]}}